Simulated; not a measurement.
{"formula": "Mg2AlSbO6", "space_group": "R3", "property": "Mössbauer parameters", "of": {"nucleus": "121Sb"}, "method": {"name": "r²SCAN", "program": "dft", "known_error": "In our tests its isomer shifts missed 16 measured ones by 0.5 mm/s on average, and its quadrupole couplings missed 83 measured ones of various elements, three of them Sb's, by 10% in the median."}, "notes": ["The parameters are for atoms at rest. Velocities are for the γ ray of 37.13 keV. The coupling is eQVzz, for the ground level's tabulated quadrupole moment Q of −543 mb (Stone, IAEA, INDC(NDS)-0833, 2021).", "The isomer shift is against InSb, from the density at the nucleus by a straight line that is fitted to the measured shifts of 16 sites. In our tests that line put InSb itself at +0.47 mm/s, and not at zero. How well it ranks similar crystals hasn't been tested.", "Spin–orbit coupling is left out, which can move the gradients at and beside Sb. In our tests it moved some heavy elements' by next to nothing, and Bi's in Bi₂Se₃ by over half.", "The remaining notes are on the crystal's structure and ground state.", "The gap in r²SCAN is typically 20 to 30% too narrow, by our tests."], "values": {"sites": {"Sb": {"isomer_shift_mm_per_s": 8.25, "quadrupole_coupling_mm_per_s": -0.25, "Vzz_1e21_V_per_m2": 0.57, "asymmetry": 0, "Vzz_axis": "along c"}}}, "structure": {"cell": {"a": 5.072, "c": 13.479}, "sites": [["Mg", "3a", 0, 0, 0], ["Mg", "3a", 0, 0, 0.4996], ["Al", "3a", 0, 0, 0.2111], ["Sb", "3a", 0, 0, 0.7088], ["O", "9b", 0.0453, 0.6994, 0.2784], ["O", "9b", 0.0508, 0.3579, 0.7806]], "relaxed_in": "r²SCAN", "starting_structure": "a calculated one from the Alexandria database"}, "ground_state": {"method": "r²SCAN", "program": "dft", "energy_above_hull_meV_per_atom": 33, "magnetic_order": "none"}, "notes_on_the_results": {"notes": ["By Löwdin's projections, Sb's valence shell holds 0.99 s and 1.83 p electrons, of which the p orbital along the axis of Vzz holds 0.61 electrons, and the two across it 0.61 each on average. These counts move charge from anions to cations, so they compare only between sites with like neighbours, and to about 0.03 electron. In our tests an imbalance of under 0.2 electron followed the gradient poorly. In a few test crystals an s electron was worth about −19 mm/s of shift, and a p electron +1."]}, "run_times": {"this_property": ["r²SCAN single point with electric field gradients (10 atoms, 432 k-points): 13 s on 4 vCPUs (AMD EPYC).", "r²SCAN single point (10 atoms, 432 k-points): 16 s on 4 vCPUs (AMD EPYC).", "Together these used 1.9 vCPU-minutes."]}}